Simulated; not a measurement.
{"material": "amorphous Zn₇₂Sn₁₈Hf₁₀ oxide", "family": "amorphous oxide semiconductors", "design": {"base": "Zn", "second": "Hf", "second_percent": 10, "third": "Sn", "third_percent": 18, "fourth": null, "fourth_percent": 0}, "nominal_atomic_percent": {"Hf": 4.39, "O": 56.14, "Sn": 7.89, "Zn": 31.58}, "method": "One cell of this glass, which learned potentials quenched from the melt and DFT then relaxed. One cell's values scatter about the glass's. Springs kept the hot anions from pairing. So fast a quench leaves more disorder than a real glass has, and the composition may really crystallise or unmix. VASP then calculated the cells in r²SCAN+rVV10 at one k-point, without spin. A cell counts as relaxed if no force is over 0.15 eV/Å. A learned potential proposes how the ions follow a strain or a field, and directions in which it slides are pinned. That can leave one cell's modulus a fifth too high. The moduli are Voigt's averages, an upper bound. Neighbours are counted within 1.32 times the cation's usual distance to its three nearest anions, and their means are over the cations. The mean bond length averages each kind of bond's median. The formation energy is from the elements' crystals and molecules, whose runs had their own cutoff and k-meshes, with no correction. The electrons' responses are plain r²SCAN's. The spectrum is of independent electrons on a finer mesh, with the empty bands raised by HSE06's shift. Tauc's line is fitted where α is 30,000 to 200,000 per cm, and no gap is given where it ends well below the cells' lowest transitions. The index is at 633 nm, from ε∞ in a finite field, with that spectrum's dispersion.", "check_against_measurements": {"summary": "Against measurements on dense films and bulk glasses of oxides and oxynitrides, this method's mean error, and its root-mean-square error in a change, were: density 1% low and 5% (45 cases); Young's modulus 18% low and 21% (29 cases); index 1% high and 3% (34 cases); dielectric constant κ 3% low and 37% (76 cases); Tauc gap 13% low and 23% (31 cases, and 1 with no value). Over amorphous materials of all sorts, they were 1% high and 2% for 50 bond lengths, and 1% high and 13% for 53 coordination numbers. No formation energy or thermal conductivity was compared.", "properties": {"density": {"bar": "met", "least_change_taken_as_resolved": "12%"}, "Young's modulus": {"bar": "missed, with an error in a change of 21% (23% among films), against a bar of 11% and 64% for predicting no change", "least_change_taken_as_resolved": "26%"}, "refractive index": {"bar": "missed, with an error in a change of 4.1% among films, against a bar of 3.5% and 19% for predicting no change", "least_change_taken_as_resolved": "7%"}, "dielectric constant κ": {"bar": "missed, with an error in a change of 37% (45% among films), against a bar of 15% and 90% for predicting no change", "least_change_taken_as_resolved": "57%"}, "mean bond length": {"bar": "missed, with an error in a change of 2.7% among films, against a bar of 2% and 22% for predicting no change", "least_change_taken_as_resolved": "4%"}, "mean coordination number": {"bar": "missed, with an error in a change of 13% (15% among films), against a bar of 10% and 69% for predicting no change", "least_change_taken_as_resolved": "17%"}}}, "atoms_in_the_cell": {"Hf": 5, "O": 58, "Sn": 8, "Zn": 32}, "density_g_per_cm3": 6.524, "youngs_modulus_gpa": 114.219, "mean_coordination": 4.778, "mean_bond_length_angstrom": 2.019, "formation_energy_ev_per_atom": -1.939, "bulk_modulus_gpa": 121.291, "shear_modulus_gpa": 42.522, "failures": [], "structure_from_the_learned_potential": {"cubic_cell_side_angstrom": 10.755, "positions_angstrom": {"Hf": [[3.7, 10.592, 6.242], [0.71, 9.735, 1.289], [3.088, 3.566, 6.131], [0.037, 2.237, 10.323], [3.134, 8.482, 3.022]], "O": [[0.43, 1.687, 8.284], [6.828, 4.42, 9.437], [1.881, 4.164, 7.706], [6.386, 1.615, 8.946], [4.649, 3.282, 7.596], [1.198, 7.182, 7.716], [2.697, 8.966, 9.942], [3.137, 6.645, 2.084], [4.463, 9.361, 4.497], [2.202, 4.947, 4.889], [6.805, 5.331, 6.752], [4.68, 3.995, 4.705], [10.182, 4.915, 6.135], [5.959, 6.519, 0.872], [9.334, 0.064, 5.772], [4.083, 1.261, 0.102], [9.962, 3.859, 9.17], [9.866, 3.032, 1.161], [9.081, 6.89, 8.503], [5.436, 6.461, 4.022], [3.209, 0.52, 8.033], [7.241, 0.19, 3.992], [8.802, 2.401, 7.134], [2.714, 7.484, 4.776], [4.928, 8.927, 1.994], [1.092, 2.665, 5.703], [8.043, 8.896, 10.527], [3.882, 5.404, 9.637], [6.925, 8.094, 5.813], [1.852, 3.011, 10.749], [5.464, 9.627, 9.923], [5.657, 0.446, 6.25], [0.035, 9.748, 8.018], [10.144, 7.791, 5.332], [2.581, 10.124, 1.95], [4.036, 8.733, 7.015], [1.817, 10.271, 5.347], [1.044, 8.119, 2.589], [1.665, 2.037, 2.796], [7.936, 10.025, 8.048], [0.09, 5.434, 2.98], [3.917, 4.092, 1.84], [4.813, 1.479, 2.668], [7.121, 0.458, 1.101], [6.908, 2.799, 5.209], [3.49, 1.729, 5.347], [9.592, 2.95, 3.827], [8.038, 8.269, 2.706], [8.109, 5.581, 3.939], [10.625, 8.353, 0.073], [7.153, 3.801, 2.045], [10.107, 10.68, 2.354], [5.847, 7.142, 8.622], [0.99, 5.873, 10.472], [4.178, 5.912, 6.67], [0.84, 0.41, 10.641], [8.945, 1.2, 9.707], [8.847, 5.781, 0.857]], "Sn": [[4.843, 7.601, 5.605], [9.502, 0.566, 7.753], [3.154, 2.31, 1.494], [10.732, 3.407, 7.279], [6.532, 4.777, 4.865], [9.072, 4.453, 2.458], [5.331, 5.162, 8.258], [7.185, 10.732, 9.892]], "Zn": [[5.244, 2.029, 4.458], [9.839, 5.654, 9.894], [6.395, 7.88, 10.353], [8.219, 10.254, 2.46], [9.489, 8.702, 9.129], [8.505, 1.681, 4.884], [6.219, 7.507, 2.5], [1.455, 7.542, 9.561], [2.166, 4.548, 9.584], [4.193, 5.676, 0.734], [10.497, 1.788, 2.547], [2.294, 6.378, 6.472], [7.458, 7.108, 7.475], [4.258, 8.464, 8.852], [8.993, 7.732, 1.092], [4.39, 1.71, 9.015], [0.377, 4.162, 4.532], [8.417, 7.503, 4.47], [6.315, 2.111, 7.019], [0.164, 9.497, 5.919], [10.282, 6.622, 6.974], [6.992, 4.955, 0.474], [0.75, 7.005, 4.194], [1.695, 1.212, 4.515], [4.018, 10.062, 0.458], [3.595, 5.184, 3.475], [8.006, 2.988, 8.965], [1.685, 10.52, 8.933], [6.455, 2.094, 1.737], [1.214, 6.265, 1.566], [7.255, 10.086, 5.907], [5.555, 10.411, 3.124]]}}, "structure_relaxed_by_dft": {"cubic_cell_side_angstrom": 10.736, "positions_angstrom": {"Hf": [[3.697, 10.568, 6.218], [0.703, 9.718, 1.313], [3.093, 3.576, 6.109], [0.033, 2.228, 10.302], [3.124, 8.492, 3.039]], "O": [[0.431, 1.678, 8.267], [6.809, 4.407, 9.415], [1.874, 4.173, 7.677], [6.371, 1.617, 8.939], [4.633, 3.271, 7.578], [1.179, 7.203, 7.697], [2.701, 8.942, 9.943], [3.123, 6.648, 2.087], [4.469, 9.358, 4.496], [2.186, 4.961, 4.87], [6.79, 5.331, 6.73], [4.67, 3.984, 4.685], [10.15, 4.898, 6.109], [5.949, 6.51, 0.875], [9.346, 0.063, 5.753], [4.072, 1.261, 0.098], [9.946, 3.848, 9.148], [9.825, 3.024, 1.144], [9.059, 6.881, 8.492], [5.429, 6.443, 4.01], [3.202, 0.498, 8.019], [7.231, 0.205, 3.985], [8.776, 2.389, 7.124], [2.735, 7.476, 4.787], [4.907, 8.903, 1.998], [1.089, 2.658, 5.69], [8.036, 8.889, 10.51], [3.879, 5.392, 9.615], [6.915, 8.082, 5.795], [1.841, 2.998, 0.003], [5.462, 9.61, 9.915], [5.649, 0.46, 6.231], [0.035, 9.725, 8.01], [10.136, 7.764, 5.32], [2.57, 10.141, 1.965], [4.032, 8.709, 7.004], [1.833, 10.222, 5.293], [1.04, 8.113, 2.614], [1.653, 2.07, 2.799], [7.911, 10.007, 8.018], [0.089, 5.418, 2.955], [3.918, 4.084, 1.819], [4.788, 1.474, 2.676], [7.098, 0.466, 1.102], [6.905, 2.797, 5.199], [3.478, 1.727, 5.348], [9.569, 2.951, 3.813], [8.026, 8.262, 2.703], [8.104, 5.58, 3.924], [10.617, 8.323, 0.095], [7.12, 3.806, 2.063], [10.085, 10.662, 2.379], [5.834, 7.128, 8.609], [0.998, 5.851, 10.446], [4.154, 5.873, 6.651], [0.821, 0.396, 10.628], [8.93, 1.185, 9.69], [8.823, 5.766, 0.846]], "Sn": [[4.832, 7.574, 5.594], [9.487, 0.554, 7.732], [3.147, 2.301, 1.497], [10.71, 3.399, 7.258], [6.529, 4.764, 4.841], [9.046, 4.449, 2.447], [5.323, 5.152, 8.236], [7.173, 10.717, 9.874]], "Zn": [[5.246, 2.008, 4.466], [9.829, 5.643, 9.874], [6.388, 7.864, 10.341], [8.199, 10.243, 2.447], [9.489, 8.683, 9.133], [8.502, 1.675, 4.877], [6.212, 7.496, 2.504], [1.463, 7.523, 9.549], [2.174, 4.522, 9.56], [4.173, 5.695, 0.727], [10.475, 1.792, 2.533], [2.281, 6.381, 6.477], [7.444, 7.111, 7.461], [4.261, 8.466, 8.84], [8.98, 7.711, 1.099], [4.371, 1.72, 8.993], [0.389, 4.138, 4.498], [8.412, 7.493, 4.464], [6.32, 2.114, 7.014], [0.185, 9.46, 5.913], [10.251, 6.597, 6.963], [6.962, 4.941, 0.472], [0.759, 6.945, 4.193], [1.688, 1.205, 4.503], [4.009, 10.045, 0.464], [3.598, 5.178, 3.452], [7.999, 2.988, 8.96], [1.683, 10.492, 8.93], [6.421, 2.1, 1.737], [1.212, 6.258, 1.558], [7.24, 10.067, 5.895], [5.553, 10.396, 3.109]]}}, "run_times": ["melt and quench on the learned potential PET-MAD-S 1.6 (with VASP's single points, to correct its pressure), 6 runs (98 to 103 atoms): 1,691 to 4,288 s each on 16 vCPUs (AMD EPYC, Intel Xeon).", "r²SCAN+rVV10 relaxation in VASP, 6 runs (98 to 103 atoms): 1,029 to 21,095 s each on 16 vCPUs (AMD EPYC).", "r²SCAN response to a field in VASP, 4 runs (98 atoms): 1,319 to 3,443 s each on 16 vCPUs (AMD EPYC, Intel Xeon).", "r²SCAN+rVV10 force constants in VASP, 4 runs (98 atoms): 1,716 to 3,084 s each on 16 vCPUs (AMD EPYC, Intel Xeon).", "r²SCAN+rVV10 elastic constants in VASP, 6 runs (98 to 103 atoms): 3,733 to 14,332 s each on 16 vCPUs (AMD EPYC, Intel Xeon).", "HSE06 levels in VASP, 4 runs (98 atoms): 317 to 414 s each on 16 vCPUs (AMD EPYC, Intel Xeon).", "r²SCAN optical spectrum in VASP, 4 runs (98 atoms): 1,244 to 2,760 s each on 16 vCPUs (AMD EPYC, Intel Xeon)."]}